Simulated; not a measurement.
{"formula": "YCuS2", "space_group": "R-3m", "property": "refractive index and optical absorption", "method": {"name": "r²SCAN+rVV10 by independent particles, moved to HSE06's gap, without excitons, local fields, phonons or spin–orbit coupling", "program": "dft", "known_error": "In our tests on 54 crystals with direct gaps over 1.2 eV, it missed the refractive index measured below the gap by 3% on average, while Abbe numbers were about a quarter too high, and absorption near the edge was often only half the measured."}, "notes": ["The onsets share the error of HSE06's gap. In our tests on 80 compounds of Cu or Ag, HSE06 missed the measured gap by 0.35 eV on average, and was usually too narrow.", "Coordinates of k are in the reciprocal axes of the conventional cell.", "The remaining notes are on the crystal's structure and ground state.", "r²SCAN+rVV10 puts Cu's and Ag's filled d levels too high, so such a compound's gap is typically 0.6 to 1.1 eV too narrow, and can close."], "caution": "Some of these results are doubtful; see the notes after them.", "structure": {"cell": {"a": 4.056, "c": 21.145}, "sites": [["Y", "3a", 0, 0, 0], ["Cu", "3b", 0, 0, 0.5], ["S", "6c", 0, 0, 0.4002]], "relaxed_in": "r²SCAN+rVV10", "starting_structure": "a calculated one from the Alexandria database"}, "values": {"refractive_index_at_long_wavelengths": 2.23, "electronic_permittivity": 4.95, "refractive_index_at_589_nm": 2.34, "refractive_index_at_589_nm_by_polarisation": {"across c": 2.28, "along c": 2.45}, "birefringence_at_long_wavelengths": 0.152, "birefringence_at_589_nm": 0.17, "abbe_number": 14, "onset_of_direct_absorption_at_1_per_μm_eV": 3.63, "onset_above_band_gap_eV": 0.67, "onset_of_direct_absorption_at_10_per_μm_eV": 3.66, "direct_absorption_at_589_nm_per_μm": 0, "efficiency_of_an_ideal_solar_cell_0.5_μm_thick_by_direct_absorption_percent": 0.6}, "ground_state": {"method": "r²SCAN+rVV10", "program": "dft", "energy_above_hull_meV_per_atom": 137, "magnetic_order": "none"}, "notes_on_the_results": {"notes": ["Every transition is moved up by 1.10 eV, which makes the least direct gap 3.63 eV, as in HSE06. The band gap in HSE06 is 2.96 eV, and without phonons nothing is absorbed between the two.", "The transition across r²SCAN+rVV10's least direct gap, at the zone-boundary point k = (0.5, 0, 0.5), is allowed: its Kane energy 2|p|²/m is 1.70 eV, as a mean over polarisations (1.4 across c and 2.2 along c). That is summed over the 2 transitions within about 0.03 eV of the lowest.", "Up to 11 eV, the mean ε₂, smoothed by 0.1 eV, has peaks of 4.9 at 4.3 eV, 7.9 at 5.9 eV and 5.7 at 8.6 eV.", "Sunlight (AM1.5G) offers 2.1 mA/cm² above the band gap of 2.96 eV, of which a film 500 nm thick on a mirror, with no reflection at its front, absorbs 0.3 by direct transitions. With only the radiative loss of a perfect absorber with that gap, a film's efficiency would be 0.6%. With so indirect a gap a real film also absorbs with a phonon's help, as silicon does, and could be far more efficient.", "Spin–orbit coupling, which is left out, narrows the band gap by 0.06 eV, and may move the onsets by as much.", "The remaining notes are on the crystal's structure and ground state.", "The crystal lies 137 meV per atom above another structure of this formula, one built by analogy with a form of TbCuS₂, in space group P2_1/c.", "Another structure of this formula, one from the Materials Project in space group Pnma, lies 118 meV per atom below the crystal."]}, "run_times": {"this_property": ["HSE06 single point with band energies (4 atoms, 108 k-points, bands at 4 k-points): 12 s on 16 vCPUs (Intel Xeon).", "r²SCAN+rVV10 single point with independent-particle optics (4 atoms, 196 k-points, 46 bands, k·p interpolation between the k-points): 21 s on 4 vCPUs (Intel Xeon).", "r²SCAN+rVV10 single point with independent-particle optics (4 atoms, 196 k-points, 1 k-point for the optics, 14 empty bands): 14 s on 4 vCPUs (Intel Xeon).", "Together these used 5.5 vCPU-minutes."]}}